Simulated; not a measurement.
{"material": "amorphous SiO₂/largely crystalline HfO₂ with an oxide layer of Ac, at 10.9×10¹⁴ cations/cm²", "family": "thinner and thicker dipole layers between amorphous silica and largely crystalline hafnia", "design": {"dopant": "Ac", "codopant": null, "share": 50, "cations": 12}, "added_cations_1e14_per_cm2": {"Ac": 10.88}, "method": "Learned potentials made this structure. NEP89 quenched the two films, and PET-MAD relaxed them, and then, with every mass set to 25 u, melted the middle of the stack at 5000 K, held it at 3200 K for 4.5 ps, cooled it to 1400 K in 9 ps and then to 100 K, and relaxed it. r²SCAN at 500 eV (PAW, Γ point, dipole correction) then relaxed it for up to 12 steps, towards 0.12 eV/Å. Atoms tagged 0 stayed where the potentials put them, and those tagged 2 moved as one body. The undoped stacks' and crystalline oxides' values were calculated beforehand in the DFT code, with the same PAW files. A threshold shift is the vacuum step of a blank, which is the same stack with a layer of HfO₂, less this stack's. The blank's layer has as many cations as this one. What HSE06 adds to the blank is taken from a blank with eight. No cell was tested for whether bonds still join the silica to the hafnia.", "check_against_measurements": "At this dose the method failed its check. With La, Al and Y, mean shifts from the blank were 0.37 V off, where predicting no shift gives 0.29, though the three came out in the measured order. From the stack with no layer, which wasn't the check's zero, they were 0.20 V off. The measured values were interpolated or scaled from other doses, and the other elements and quantities are unchecked at this one. No measured shift was compared for Ac.", "limits": "There is no silicon channel, gate metal or fixed charge, and the layer was put at the interface by hand. The potentials have no explicit long-range electrostatics. PET-MAD's energies favour large dipoles more than r²SCAN's do, so it probably exaggerates differences between layers. The slab's free faces can set its gap. The melt's height is fixed by an assumed volume for each oxide, which the added thickness mostly repeats.", "note": "This is one small glass. Its step scatters from glass to glass by 0.6 to 1.2 V, depending on the layer, so only the mean of many is a prediction. A state's shares are as the DFT code divides it among the atoms, and another division would give other shares.", "zero_of_the_shifts": "The blank only adds HfO₂ to HfO₂, which should shift nothing, yet its vacuum step lies 0.41 ± 0.05 V from that of the stack with no layer, for an unknown cause. So the zero of these shifts is unsure by about that much, and those from the blank were mostly more negative than the measured ones.", "threshold_shift_of_all_cells_V": {"mean": -0.761, "standard_error": 0.081, "cells": 127, "mean_from_the_stack_with_no_layer": -0.349}, "r2SCAN": {"vacuum_step_hafnia_less_silica_eV": -0.41, "slab_gap_eV": 3.95, "highest_filled_state_shares": {"Si": 0.0, "O": 0.94, "Hf": 0.05, "Ac": 0.01}, "lowest_empty_state_shares": {"Si": 0.05, "O": 0.61, "Hf": 0.11, "Ac": 0.22}, "threshold_shift_V": -1.313, "largest_force_left_eV_per_angstrom": 0.209, "dopants": {"Ac": {"effective_coordination_number": 6.25, "oxygen_bond_angstrom": 2.577, "share_of_its_oxygens_on_Si": 0.44, "share_of_its_oxygens_on_Hf": 0.53}}, "Si_O_Si_bridges": 40, "oxygens_on_one_Si": 16, "O_O_bonds": 0}, "structure_from_the_learned_potentials": {"cell_angstrom": [10.5, 10.5, 31.0], "elements": "Si Si O O Si O O Si O Si Si Si O O O O Si Si O O O O Si O O O O O Si O Si O O O O O Si O Si O Si O O O O O O O O O Si O Si Si Si Si O Si O O O O O Si Si O O O O O O Si O O O O O O Hf O O O O O Hf O O Hf O Hf O O Hf O O O Hf Hf O Hf Hf O O Hf O O O O Hf Hf O Hf Hf Hf O O O O Hf O O O O O O O Hf O Hf Hf O O Hf O O O O Hf Hf Hf O Hf O O O O O O Ac O O Ac O Ac Ac O Ac Ac O O O O Ac O Ac Ac O Ac Ac Ac O O O O", "tags": "100111101110010111010010101001011010100111000111111010001110000100111010112212212112222221111121121222211212222121211112221111112122212121211122111111111111111111111111111111", "positions_angstrom": [[1.409, 2.176, 14.674], [10.06, 7.42, 6.099], [2.42, 7.739, 7.237], [3.895, 8.077, 9.607], [9.654, 2.747, 9.963], [0.35, 3.404, 9.102], [5.392, 3.39, 11.88], [6.4, 3.985, 6.645], [6.712, 1.171, 10.787], [10.44, 9.215, 11.288], [6.358, 2.06, 12.154], [7.18, 6.887, 5.793], [9.618, 8.591, 7.151], [2.049, 1.294, 10.45], [2.889, 2.609, 8.161], [0.824, 9.563, 9.923], [1.553, 2.351, 11.65], [7.729, 4.913, 9.291], [6.654, 5.325, 5.703], [10.388, 2.493, 11.412], [2.307, 5.9, 5.442], [6.117, 7.909, 5.062], [5.06, 4.597, 10.857], [0.992, 3.598, 6.636], [3.978, 4.064, 9.835], [8.722, 7.001, 5.233], [8.04, 6.332, 12.233], [6.251, 1.048, 8.209], [8.091, 9.01, 7.516], [1.858, 1.598, 13.118], [3.432, 8.661, 8.088], [2.001, 3.853, 11.996], [4.309, 8.412, 12.284], [0.709, 1.144, 8.083], [8.637, 3.971, 10.283], [4.889, 4.062, 7.215], [7.951, 7.229, 10.865], [2.571, 5.163, 7.916], [4.986, 8.916, 5.687], [0.682, 6.358, 14.144], [1.626, 0.252, 9.145], [9.552, 8.533, 14.366], [0.806, 8.001, 5.195], [0.138, 6.085, 6.86], [6.625, 2.439, 6.064], [10.286, 2.316, 14.572], [8.774, 1.578, 9.306], [6.403, 7.795, 10.774], [9.139, 8.306, 10.951], [8.351, 6.381, 9.514], [4.766, 7.648, 10.952], [2.778, 10.134, 8.08], [0.56, 8.019, 13.983], [1.266, 2.675, 7.97], [3.678, 4.028, 8.282], [6.469, 0.862, 6.584], [4.49, 6.026, 11.442], [4.533, 6.127, 17.27], [4.882, 4.617, 17.921], [7.447, 4.266, 7.844], [7.717, 10.283, 6.528], [4.834, 8.659, 7.293], [3.55, 8.438, 5.0], [7.371, 0.719, 9.36], [1.484, 5.181, 6.69], [7.299, 7.582, 7.278], [0.869, 8.378, 12.374], [7.814, 9.668, 9.011], [7.729, 2.626, 12.862], [5.354, 0.035, 5.66], [2.376, 7.962, 22.362], [2.321, 7.546, 5.622], [2.323, 4.243, 22.238], [6.672, 2.248, 18.33], [3.581, 4.37, 25.948], [6.026, 7.864, 25.996], [4.878, 9.697, 15.692], [6.346, 6.113, 24.184], [7.463, 0.865, 24.464], [4.808, 2.155, 16.174], [3.625, 6.109, 23.988], [10.129, 8.004, 22.181], [10.036, 9.793, 20.145], [8.88, 9.612, 23.987], [7.464, 4.364, 24.47], [8.834, 7.865, 25.945], [3.58, 0.865, 25.939], [2.214, 7.862, 24.466], [6.021, 0.86, 25.989], [0.404, 3.9, 19.885], [1.364, 7.609, 18.125], [9.235, 7.27, 17.785], [8.626, 9.34, 21.761], [2.596, 9.6, 20.157], [8.828, 0.867, 25.94], [4.848, 7.734, 21.423], [1.179, 0.557, 20.36], [10.128, 6.112, 25.573], [4.773, 4.572, 21.362], [2.215, 4.364, 24.47], [4.879, 9.61, 25.568], [6.345, 2.615, 24.182], [1.1, 9.613, 24.186], [5.888, 3.94, 19.643], [1.868, 4.653, 18.638], [6.025, 4.36, 26.0], [1.272, 0.704, 18.366], [8.873, 2.618, 23.988], [4.877, 6.111, 25.576], [2.211, 0.864, 24.468], [3.624, 2.62, 23.989], [9.269, 6.282, 21.899], [7.466, 7.862, 24.47], [3.394, 2.648, 21.753], [1.096, 6.112, 24.179], [9.914, 4.281, 21.652], [4.907, 0.068, 18.417], [9.884, 1.996, 20.422], [8.597, 2.709, 21.897], [8.832, 4.37, 25.946], [3.628, 9.61, 23.983], [1.094, 2.613, 24.178], [2.275, 0.853, 22.22], [6.588, 5.778, 20.042], [7.518, 4.66, 22.371], [7.456, 7.654, 22.41], [5.968, 0.556, 16.691], [8.114, 0.782, 22.363], [10.127, 9.612, 25.575], [5.993, 6.131, 21.96], [0.776, 7.86, 25.996], [0.77, 0.864, 25.997], [4.876, 2.613, 25.575], [0.297, 6.107, 20.282], [0.775, 4.36, 25.996], [6.973, 2.614, 20.746], [3.584, 7.863, 25.938], [3.676, 9.413, 21.893], [10.126, 2.613, 25.573], [10.282, 7.855, 19.339], [4.806, 0.662, 21.624], [5.92, 0.901, 20.014], [6.35, 9.611, 24.176], [8.874, 6.115, 23.987], [9.9, 0.028, 11.986], [9.868, 3.705, 18.197], [3.337, 6.0, 16.188], [1.91, 2.507, 20.25], [2.977, 2.658, 17.684], [5.642, 1.043, 13.166], [4.405, 2.555, 19.864], [8.787, 0.549, 13.908], [1.967, 3.645, 15.127], [6.846, 7.97, 18.662], [3.181, 5.392, 13.767], [6.014, 6.538, 16.653], [2.789, 6.268, 20.764], [7.117, 7.053, 14.472], [1.8, 8.654, 14.846], [7.609, 1.581, 15.821], [8.456, 5.204, 14.964], [6.317, 5.023, 10.006], [3.63, 10.203, 13.692], [7.552, 9.957, 17.39], [2.824, 9.276, 17.409], [6.525, 3.77, 15.761], [5.528, 5.291, 14.21], [0.445, 5.735, 16.778], [9.538, 4.51, 12.97], [9.055, 1.32, 18.038], [8.541, 7.496, 20.322], [7.196, 9.902, 20.273], [2.041, 1.062, 15.648], [4.232, 7.234, 18.42]]}, "structure_after_r2SCAN": {"cell_angstrom": [10.5, 10.5, 31.0], "elements": "Si Si O O Si O O Si O Si Si Si O O O O Si Si O O O O Si O O O O O Si O Si O O O O O Si O Si O Si O O O O O O O O O Si O Si Si Si Si O Si O O O O O Si Si O O O O O O Si O O O O O O Hf O O O O O Hf O O Hf O Hf O O Hf O O O Hf Hf O Hf Hf O O Hf O O O O Hf Hf O Hf Hf Hf O O O O Hf O O O O O O O Hf O Hf Hf O O Hf O O O O Hf Hf Hf O Hf O O O O O O Ac O O Ac O Ac Ac O Ac Ac O O O O Ac O Ac Ac O Ac Ac Ac O O O O", "tags": "100111101110010111010010101001011010100111000111111010001110000100111010112212212112222221111121121222211212222121211112221111112122212121211122111111111111111111111111111111", "positions_angstrom": [[1.049, 1.886, 14.483], [10.06, 7.42, 6.099], [2.42, 7.739, 7.237], [3.856, 8.046, 9.567], [9.626, 2.721, 9.883], [0.312, 3.424, 9.047], [5.24, 3.254, 11.748], [6.4, 3.985, 6.645], [6.746, 1.057, 10.764], [10.46, 9.048, 11.211], [6.204, 1.96, 12.052], [7.18, 6.887, 5.793], [9.618, 8.591, 7.151], [2.022, 1.211, 10.378], [2.889, 2.609, 8.161], [0.807, 9.421, 9.809], [1.473, 2.239, 11.569], [7.698, 4.897, 9.308], [6.654, 5.325, 5.703], [10.315, 2.359, 11.299], [2.307, 5.9, 5.442], [6.117, 7.909, 5.062], [5.01, 4.579, 10.86], [0.992, 3.598, 6.636], [3.928, 4.102, 9.817], [8.722, 7.001, 5.233], [7.917, 6.293, 12.22], [6.251, 1.048, 8.209], [8.091, 9.01, 7.516], [1.758, 1.483, 13.003], [3.432, 8.661, 8.088], [1.917, 3.748, 11.854], [4.229, 8.405, 12.224], [0.709, 1.144, 8.083], [8.605, 3.922, 10.251], [4.889, 4.062, 7.215], [7.87, 7.201, 10.881], [2.571, 5.163, 7.916], [4.986, 8.916, 5.687], [0.336, 6.094, 14.021], [1.586, 0.187, 9.124], [9.444, 8.426, 14.202], [0.806, 8.001, 5.195], [0.138, 6.085, 6.86], [6.625, 2.439, 6.064], [9.95, 1.988, 14.271], [8.747, 1.572, 9.182], [6.336, 7.781, 10.689], [8.995, 8.358, 10.933], [8.31, 6.363, 9.518], [4.712, 7.634, 10.93], [2.778, 10.134, 8.08], [0.374, 7.747, 13.834], [1.266, 2.675, 7.97], [3.678, 4.028, 8.282], [6.469, 0.862, 6.584], [4.436, 6.014, 11.386], [4.172, 5.473, 17.041], [4.436, 3.894, 17.515], [7.447, 4.266, 7.844], [7.717, 10.283, 6.528], [4.834, 8.659, 7.293], [3.55, 8.438, 5.0], [7.381, 0.691, 9.325], [1.484, 5.181, 6.69], [7.299, 7.582, 7.278], [0.766, 8.001, 12.2], [7.809, 9.648, 8.99], [7.5, 2.552, 12.828], [5.354, 0.035, 5.66], [1.923, 7.34, 22.028], [2.321, 7.546, 5.622], [1.753, 3.515, 21.748], [6.187, 1.607, 17.969], [3.08, 3.685, 25.593], [5.526, 7.179, 25.641], [4.944, 8.938, 15.384], [5.846, 5.427, 23.829], [6.962, 0.179, 24.109], [4.409, 1.307, 15.7], [3.125, 5.424, 23.632], [9.637, 7.283, 21.968], [9.597, 9.113, 19.906], [8.379, 8.927, 23.632], [6.963, 3.678, 24.115], [8.333, 7.179, 25.59], [3.079, 0.18, 25.584], [1.714, 7.176, 24.11], [5.521, 0.174, 25.634], [0.099, 3.206, 19.732], [1.016, 6.902, 18.002], [8.803, 6.685, 17.39], [8.168, 8.659, 21.444], [2.234, 8.892, 19.833], [8.327, 0.181, 25.585], [4.427, 7.072, 21.082], [0.779, -0.196, 20.044], [9.627, 5.427, 25.218], [4.294, 3.894, 20.977], [1.714, 3.678, 24.115], [4.379, 8.925, 25.212], [5.844, 1.929, 23.826], [0.599, 8.928, 23.831], [5.473, 3.262, 19.24], [1.578, 4.003, 18.497], [5.525, 3.674, 25.644], [0.813, -0.122, 18.037], [8.373, 1.932, 23.632], [4.376, 5.426, 25.22], [1.711, 0.179, 24.113], [3.124, 1.935, 23.634], [8.784, 5.617, 21.537], [6.966, 7.177, 24.114], [2.948, 1.97, 21.361], [0.595, 5.426, 23.823], [9.437, 3.616, 21.378], [4.562, -0.648, 18.131], [9.539, 1.313, 20.173], [8.161, 2.025, 21.544], [8.331, 3.685, 25.59], [3.127, 8.925, 23.628], [0.594, 1.928, 23.823], [1.797, 0.172, 21.907], [6.214, 5.069, 19.732], [7.014, 3.942, 22.049], [6.968, 6.943, 22.069], [5.744, -0.058, 16.478], [7.626, 0.119, 22.041], [9.626, 8.926, 25.22], [5.512, 5.408, 21.599], [0.276, 7.175, 25.64], [0.27, 0.179, 25.642], [4.376, 1.927, 25.219], [-0.254, 5.437, 19.914], [0.274, 3.675, 25.64], [6.594, 1.954, 20.349], [3.083, 7.178, 25.583], [3.281, 8.722, 21.564], [9.625, 1.928, 25.217], [9.784, 7.22, 18.956], [4.333, 0.043, 21.322], [5.494, 0.26, 19.729], [5.85, 8.926, 23.821], [8.373, 5.429, 23.632], [10.169, -0.099, 11.97], [9.645, 3.026, 17.978], [2.957, 5.647, 15.999], [1.558, 1.699, 19.832], [2.594, 1.977, 17.389], [5.498, 0.926, 13.033], [4.019, 1.874, 19.529], [8.477, 0.167, 13.536], [1.541, 3.34, 15.05], [6.319, 7.392, 18.486], [2.869, 5.4, 13.578], [5.677, 5.873, 16.536], [2.31, 5.712, 20.255], [6.858, 6.755, 14.596], [1.713, 8.233, 14.646], [7.358, 0.955, 15.568], [8.143, 4.745, 14.923], [6.29, 4.944, 10.016], [3.491, 10.12, 13.752], [7.279, 9.355, 17.276], [2.492, 8.51, 17.155], [6.142, 3.166, 15.226], [5.204, 5.059, 13.998], [0.076, 4.988, 16.585], [9.337, 4.299, 12.931], [8.82, 0.694, 17.682], [8.098, 6.913, 20.016], [6.656, 9.212, 20.112], [1.589, 0.7, 15.424], [3.864, 6.501, 18.268]]}, "run_times": ["melt and quench of 2 cells with the learned potential PET-MAD, 64 runs (174 atoms): 2,699 to 5,147 s each on 4 vCPUs (AMD EPYC, Intel Xeon).", "r²SCAN relaxation, 128 runs (174 atoms): 419 to 4,135 s each on 16 vCPUs (AMD EPYC, Intel Xeon).", "a step, with no result as it stopped with an error, 8 runs: 7 to 9 s each on 16 vCPUs (AMD EPYC, Intel Xeon)."]}